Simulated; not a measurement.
{"formula": "Rb2WF7", "space_group": "Pmn2_1", "property": "magnetic ground state among collinear orders", "method": {"name": "r²SCAN+U (U = 3 eV on W)", "program": "dft", "known_error": "On oxides and halides with a U in our tests, it told rightly whether a magnet has a net moment or is an antiferromagnet in 158 of 184, missed measured ordered moments by 0.3 μB on average, and gave an order to 10 of 11 that really have none. Its competing phases and elements may have used any of our builds. Put on one zero, their energies agreed within 0.13 meV per atom in nine of ten, but about one magnetic run in fifty ended in another state."}, "notes": ["The moments are spins alone, and a site's is that within a sphere whose radius is about 0.4 of its atom's shortest bond. That holds only a third to three quarters of a 4d or 5d ion's spin.", "The values with spin–orbit coupling rest on a further run, with no atom moved and the spins started along c. All the others leave it out.", "This is the lowest state found from eight collinear starts.", "The gap in r²SCAN+U may be too narrow, but a U on Mo or W can also open a gap in a crystal that is really a metal.", "The magnetic orders were compared without spin–orbit coupling, which is strong on W, and can change which is lowest.", "A U can give moments to a compound with one d electron that really has none, as it does the metal SrVO₃, and VO₂, whose ions really pair.", "With a U, an order of the d orbitals can distort a crystal far more than it really does."], "caution": "Some of these results are doubtful; see the notes after them.", "values": {"magnetic_order": "ferromagnetic", "kind_of_order_is_decided_in_this_method": false, "net_moment_μB_per_formula_unit": 1.0, "magnetisation_T": 0.064, "site_moments_μB": {"W": 0.47}, "with_spin_orbit": {"sizes_of_spin_moments_μB": {"W": 0.46}, "net_spin_moment_μB_per_formula_unit": 0.97}, "without_it_on_the_same_k_points": {"sizes_of_spin_moments_μB": {"W": 0.47}, "net_spin_moment_μB_per_formula_unit": 1.0}}, "structure": {"cell": {"a": 6.018, "b": 10.349, "c": 5.873}, "sites": [["Rb", "2a", 0, 0.0063, 0], ["Rb", "2a", 0, 0.3573, 0.4968], ["W", "2a", 0, 0.7593, 0.5088], ["F", "2a", 0, 0.9499, 0.4941], ["F", "4b", 0.193, 0.6089, 0.5231], ["F", "4b", 0.2098, 0.7976, 0.2631], ["F", "4b", 0.2205, 0.8047, 0.741]], "relaxed_in": "r²SCAN+U (U = 3 eV on W)", "starting_structure": "a guess, made by putting other elements into another crystal's structure, and relaxing or resizing it with learned potentials"}, "ground_state": {"method": "r²SCAN+U", "program": "dft", "energy_above_hull_meV_per_atom": 0}, "notes_on_the_results": {"notes": ["The lowest orders that were compared lie within 1 meV per magnetic atom of each other, so in this method the crystal would order only below about 10 K, if at all, unless other pairs of spins couple more strongly.", "The crystal's relaxation began in space group Pmmn with 20 atoms in the primitive cell, and didn't keep that symmetry.", "The magnetic order is undecided, since the lowest states are too close to rank with confidence. One of them has opposed spins and no net moment, and the values are for another.", "The electrons with a U may settle in several states, and this is the lowest that a search found in this cell. The orbitals with a U have less symmetry than the starting structure, and the atoms were free to follow."]}}